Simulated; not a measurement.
{"formula": "Cs3LaF6", "space_group": "C2/m", "property": "refractive index and optical absorption", "method": {"name": "r²SCAN by independent particles, moved to HSE06's gap, without excitons, local fields, phonons or spin–orbit coupling", "program": "dft", "known_error": "In our tests on 54 crystals with direct gaps over 1.2 eV, it missed the refractive index measured below the gap by 3% on average, while Abbe numbers were about a quarter too high, and absorption near the edge was often only half the measured."}, "notes": ["r²SCAN misplaces the f levels of La, so the transitions from or to them are unreliable.", "The onsets rest on HSE06's gap, which is too narrow in such halides, and leave out excitons, which lower a real edge and so take back part of that error. In our tests on five, that gap lay from 1.5 eV under the measured edge of absorption to 0.3 above it.", "The remaining notes are on the crystal's structure and ground state.", "The gap of a halide in r²SCAN is typically 25 to 35% too narrow, by our tests."], "caution": "Some of these results are doubtful; see the notes after them.", "structure": {"cell": {"a": 12.132, "b": 7.045, "c": 7.226, "beta": 124.01}, "sites": [["Cs", "2a", 0, 0, 0], ["Cs", "4i", 0.2459, 0, 0.7273], ["La", "2d", 0, 0.5, 0.5], ["F", "4i", 0.2875, 0, 0.1714], ["F", "8j", 0.0701, 0.2704, 0.3551]], "relaxed_in": "r²SCAN", "starting_structure": "a calculated one from the Alexandria database"}, "values": {"refractive_index_at_long_wavelengths": 1.48, "electronic_permittivity": 2.18, "refractive_index_at_589_nm": 1.48, "birefringence_at_long_wavelengths": 0.003, "birefringence_at_589_nm": 0.003, "abbe_number": 78, "onset_of_direct_absorption_at_1_per_μm_eV": 8.27, "onset_above_band_gap_eV": 0.56, "onset_of_direct_absorption_at_10_per_μm_eV": 9.13, "direct_absorption_at_589_nm_per_μm": 0, "efficiency_of_an_ideal_solar_cell_0.5_μm_thick_by_direct_absorption_percent": 0.0}, "ground_state": {"method": "r²SCAN", "program": "dft", "energy_above_hull_meV_per_atom": 30, "magnetic_order": "none"}, "notes_on_the_results": {"notes": ["Every transition is moved up by 1.15 eV, which makes the least direct gap 7.70 eV, as in HSE06. That is also its band gap.", "The transition across r²SCAN's least direct gap, at Γ, is weak: its Kane energy 2|p|²/m is 0.05 eV, as a mean over polarisations. The first transition at that point whose mean Kane energy is 1 eV or more lies 0.53 eV higher.", "Direct absorption that is under 1 per μm, but can still matter in a thick piece, begins at the least direct gap of 7.70 eV.", "Some polarisation reaches 1 per μm at 8.22 eV, and at 8.32 eV all of them do, a spread of 0.10 eV. The first polarisation lies along c and the last nearly perpendicular to the bc plane, 88° apart.", "Up to 15 eV, the mean ε₂, smoothed by 0.1 eV, has peaks of 2.7 at 10.4 eV and 3.8 at 14.7 eV.", "Spin–orbit coupling, which is left out, narrows the band gap by 0.09 eV, and may move the onsets by as much."]}, "run_times": {"this_property": ["HSE06 single point with band energies (10 atoms, 3×3×3 k-mesh, bands at 5 k-points): 6 s on 16 vCPUs (AMD EPYC).", "r²SCAN single point with independent-particle optics (10 atoms, 4×4×4 k-mesh, 107 bands, k·p interpolation between the k-points): 96 s on 4 vCPUs (Intel Xeon).", "r²SCAN single point with independent-particle optics (10 atoms, 4×4×4 k-mesh, 1 k-point for the optics, 45 empty bands): 33 s on 4 vCPUs (Intel Xeon).", "Together these used 10 vCPU-minutes."]}}